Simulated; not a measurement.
{"formula": "TbNi10Si2", "space_group": "P4/nmm", "property": "relaxed structure and formation energy", "method": {"name": "r²SCAN", "program": "our DFT code", "known_error": "On magnetic metals in our tests, it missed measured formation enthalpies by 0.08 eV per atom and volumes by 2% on average. Its competing phases and elements may have used any of our builds. Put on one zero, their energies agreed within 0.13 meV per atom in nine of ten, but about one magnetic run in fifty ended in another state."}, "notes": ["A learned potential took the relaxation's first steps, and DFT finished it. No distortion of lower symmetry was looked for, except any that an order of spins or orbitals brings, so the crystal may be unstable against one.", "The hull is built from a list of measured and predicted phases of these elements, in the same method. Most of those were relaxed by a learned potential and then loosely by DFT, which in a few left the potential's cell as it was.", "The states at the Fermi level are averaged over about 0.1 eV.", "A label such as Ni1 counts that element's sites, in the structure's order.", "The formation energy is relative to hcp Tb (taken without spin, though weak 5d moments would lower that metal by about 20 meV per atom in r²SCAN with 4f frozen), ferromagnetic fcc Ni and diamond Si.", "Tb is calculated as trivalent, with its 4f electrons held in the core, so their moment and levels are left out. Its PAW file is pslibrary's, regenerated with an added f projector that was set by agreement with VASP.", "Holding 4f in the core leaves false steps in formation energy from one lanthanide to the next. The energy above the hull mostly cancels these steps. A frozen 4f shell overstates the lanthanides' contraction."], "caution": "Some of these results are doubtful; see the notes after them.", "structure": {"origin_choice": 2, "cell": {"a": 8.097, "c": 4.635}, "sites": [["Tb", "2c", 0.25, 0.25, 0.2194], ["Ni", "4d", 0, 0, 0], ["Ni", "8i", 0.25, 0.0245, 0.7285], ["Ni", "8i", 0.25, 0.6035, 0.2378], ["Si", "4e", 0, 0, 0.5]], "relaxed_in": "r²SCAN", "before_relaxation": {"source": "a measured one from the Crystallography Open Database", "space_group": "P4/nmm", "origin_choice": 2, "cell": {"a": 8.197, "c": 4.667}, "sites": [["Tb", "2c", 0.25, 0.25, 0.2255], ["Ni", "4d", 0, 0, 0], ["Ni", "8i", 0.25, 0.0254, 0.7298], ["Ni", "8i", 0.25, 0.6043, 0.2379], ["Si", "4e", 0, 0, 0.5]]}}, "values": {"formation_energy_eV_per_atom": -0.415, "energy_above_hull_meV_per_atom": 16, "band_gap_eV": 0.0, "states_at_fermi_level_per_eV_per_atom": 0.78, "unenhanced_sommerfeld_coefficient_mJ_per_K2_per_mol_of_atoms": 1.84, "density_g_per_cm3": 8.77, "volume_Å3_per_atom": 11.69, "magnetic_order_without_4f_moments": "ferromagnetic", "kind_of_order_is_decided_in_this_method": false, "net_moment_without_4f_moments_μB_per_formula_unit": 1.0, "dimensions_of_bonding": 3, "is_polar": false, "nearest_neighbours_Å": {"Ni–Si": 2.29, "Ni–Ni": 2.37, "Tb–Ni": 2.86}, "neighbours": {"Tb": "16 Ni at 2.86 to 3.04 Å and 4 Si at 3.14 Å", "Ni1": "2 Si at 2.32 Å, 8 Ni (4 at 2.39 and 4 at 2.45 Å) and 2 Tb at 3.04 Å", "Ni2": "2 Si at 2.29 Å, 8 Ni at 2.39 to 2.58 Å and 2 Tb at 2.92 and 2.98 Å", "Ni3": "11 Ni at 2.37 to 2.95 Å, 2 Si at 2.51 Å and 1 Tb at 2.86 Å", "Si": "10 Ni (4 at 2.29, 2 at 2.32 and 4 at 2.51 Å) and 2 Tb at 3.14 Å [icosahedron]"}, "lowest_mixture_of_other_formulas": [{"formula": "TbNi9Si2", "space_group": "I4_1/amd", "share_of_atoms": 0.923, "formation_energy_eV_per_atom": -0.467, "structure_is_by_analogy": true}, {"formula": "Ni", "share_of_atoms": 0.077}], "energy_above_that_mixture_meV_per_atom": 16}, "measured": ["Measured at an unlisted temperature: a = 8.197 Å and c = 4.667 Å (Kockelmann et al., The European Physical Journal B 30, 25, 2002; COD 1531715). The relaxed volume is 3.1% smaller. In the measured cell, the relaxed fractional coordinates put every atom within 0.03 Å of its measured place.", "The measured magnetic order of its Tb atoms is antiferromagnetic, k = (0, 0, 1/2), at 1.6 K, by neutron diffraction, on a powder (Kockelmann et al., The European Physical Journal B, 2002). The calculation holds the 4f electrons of Tb in the core, and so leaves out their moments.", "The measured ordered moment of its Tb atoms is 8.97 μB, at 1.6 K, by neutron diffraction, on a powder (Kockelmann et al., The European Physical Journal B, 2002). The calculation holds the 4f electrons of Tb in the core, and so leaves out their moments.", "The measured Néel temperature of its Tb atoms is 4.53 K, by neutron diffraction, on a powder (Kockelmann et al., The European Physical Journal B, 2002). The calculation holds the 4f electrons of Tb in the core, and so leaves out their moments.", "The measured direction of the moments of its Tb atoms is along c, at 1.6 K, by neutron diffraction, on a powder (Kockelmann et al., The European Physical Journal B, 2002). The calculation holds the 4f electrons of Tb in the core, and so leaves out their moments.", "A real order can be non-collinear, or repeat over a longer distance than any of the few arrangements that are calculated.", "Measured: volume 12.06 Å³/atom (diffraction)."], "notes_on_the_results": {"notes": ["Another state ties with parallel spins, which are shown by convention.", "Learned potentials relaxed some other structures of this formula and put them higher, and DFT didn't calculate them. The nearest is in space group Immm, and is estimated to lie about 155 meV per atom higher.", "The relaxed crystal is itself among the listed phases, one from the Materials Project, and the Materials Project or the COD lists a sample in its space group.", "The magnetic order is undecided, since the lowest states are too close to rank with confidence. DFT often gives a metal weak moments, outside its 4f shells, that the real one lacks, so this one's may not be real. In the real crystal, ordered 4f spins can induce such weak moments, and set their order."]}, "run_times": {"relaxation_and_ground_state": ["The learned potential PET-OMat, first guess at the structure, which DFT may not use (26 atoms): 16 s on 4 vCPUs (AMD EPYC).", "Our DFT code, r²SCAN single point, 2 runs (26 atoms): 20 s (108 k-points, light settings) and 43 s (45 k-points, spin-polarised) on 4 vCPUs.", "Our DFT code, r²SCAN single point, 46 runs: from 14 s to 2.9 min (both of those: 26 atoms, 108 k-points, spin-polarised, light settings) on 16 vCPUs (AMD EPYC), summing to 51 min.", "Our DFT code, r²SCAN relaxation, 4 runs: from 19 s (26 atoms, 128 k-points, 4 steps) to 4.2 min (52 atoms, 144 k-points, spin-polarised, 5 steps) on 16 vCPUs (AMD EPYC), summing to 6.4 min.", "Our DFT code, r²SCAN single point with band energies (26 atoms, 288 k-points, bands at 93 k-points, spin-polarised): 78 s on 16 vCPUs (AMD EPYC).", "Together these used 16 vCPU-hours."]}}